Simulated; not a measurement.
{"material": "amorphous SiO₂/largely crystalline HfO₂ with an oxide layer of 75% Al and 25% Eu", "family": "dipole layers between amorphous silica and largely crystalline hafnia", "design": {"dopant": "Eu", "codopant": "Al", "share": 75}, "added_cations_1e14_per_cm2": {"Al": 5.44, "Eu": 1.81}, "method": "Learned potentials made this structure. NEP89 quenched the two films, and PET-MAD relaxed them, and then, with every mass set to 25 u, melted the middle of the stack at 5000 K, held it at 3200 K for 4.5 ps, cooled it to 1400 K in 9 ps and then to 100 K, and relaxed it. r²SCAN in VASP at 420 eV (PAW, Γ point, dipole correction) then relaxed it for up to 12 steps, towards 0.12 eV/Å. Atoms tagged 0 stayed where the potentials put them, and those tagged 2 moved as one body. A threshold shift is the vacuum step of a blank, which is the same stack with a layer of HfO₂, less this stack's. The learned potential is poor for open 4f shells, so it melted Y in place of Eu, and only the DFT relaxation tells the two apart. There Eu is trivalent, with its 4f electrons held in the core, so their levels are left out of the gap. Our DFT code has no PAW file of Eu, Gd or Yb with 4f in the core, so VASP calculated these cells. The undoped ones are our DFT code's.", "check_against_measurements": "This method missed its check: for six elements, differences between mean shifts were 0.32 V off, where 0.25 was allowed and predicting no change gives 0.44. That supports a large change's direction, and not its size. The other quantities are unchecked. Measured with Al alone, in other stacks: +40 mV for each 10¹⁴/cm² (Suarez-Segovia et al., IEEE Electron Device Letters), and +0.12 V for 0.56 nm of its oxide (Zheng et al., IEEE Transactions on Electron Devices, 2022). No measured shift was compared for Eu.", "limits": "There is no silicon channel, gate metal or fixed charge, and the layer was put at the interface by hand. The potentials have no explicit long-range electrostatics. PET-MAD's energies favour large dipoles more than r²SCAN's do, so it probably exaggerates differences between layers. The slab's free faces can set its gap. The melt's height is fixed by an assumed volume for each oxide, which the added thickness mostly repeats.", "note": "This is one small glass. Its step scatters from glass to glass by 0.6 to 1.2 V, depending on the layer, so only the mean of many is a prediction. A state's shares are of its weight inside VASP's PAW spheres, and another division would give other shares.", "zero_of_the_shifts": "The blank only adds HfO₂ to HfO₂, which should shift nothing, yet its vacuum step lies 0.26 ± 0.05 V from that of the stack with no layer, for an unknown cause. So the zero of these shifts is unsure by about that much, and those from the blank were mostly more negative than the measured ones.", "threshold_shift_of_all_cells_V": {"mean": 0.061, "standard_error": 0.088, "cells": 125, "mean_from_the_stack_with_no_layer": 0.329}, "r2SCAN": {"vacuum_step_hafnia_less_silica_eV": -1.992, "slab_gap_eV": 4.012, "highest_filled_state_shares": {"O": 0.93, "Si": 0.0, "Hf": 0.07, "Al": 0.0, "Eu": 0.0}, "lowest_empty_state_shares": {"O": 0.15, "Si": 0.0, "Hf": 0.85, "Al": 0.0, "Eu": 0.0}, "threshold_shift_V": 0.597, "largest_force_left_eV_per_angstrom": 0.114, "dopants": {"Al": {"effective_coordination_number": 4.2, "oxygen_bond_angstrom": 1.792, "share_of_its_oxygens_on_Si": 0.23, "share_of_its_oxygens_on_Hf": 0.64}, "Eu": {"effective_coordination_number": 5.22, "oxygen_bond_angstrom": 2.338, "share_of_its_oxygens_on_Si": 0.31, "share_of_its_oxygens_on_Hf": 0.54}}, "Si_O_Si_bridges": 43, "oxygens_on_one_Si": 10, "O_O_bonds": 0}, "structure_from_the_learned_potentials": {"cell_angstrom": [10.5, 10.5, 29.0], "elements": "O O Si O Si O O O O O Si Si O O O O O O O Si O O Si O O O O O Si O O O O Si O Si O Si O O Si O O O Si O O O Si O Si Si Si Si Si O O O O O O O O O Si Si Si Si O Si O Si O O O Hf O O O O O O O Hf Hf O O O O O Hf Hf O O O O O O Hf Hf O O Hf O Hf O O Hf Hf O Hf Hf O O Hf O Hf O O Hf O O O O O O Hf O Hf O O Hf O O O Hf O Hf Hf O O Hf Hf O O O O O Al Eu Al Al O O O O Al O Eu O Al Al O O", "tags": "11101100100001111100010011001010101110101001101101000000001100000111111121221212111222211121221111211111122112211222122221212222112211121122211211111111111111111111", "positions_angstrom": [[4.45, 3.997, 10.884], [10.494, 4.653, 9.94], [1.287, 0.681, 9.424], [2.556, 7.418, 8.843], [4.729, 3.181, 12.241], [8.005, 2.102, 13.726], [2.048, 0.667, 8.016], [3.734, 3.728, 6.083], [1.215, 9.64, 9.934], [0.396, 8.59, 7.799], [4.088, 7.032, 8.493], [5.14, 9.681, 6.964], [4.251, 5.845, 7.405], [4.826, 4.216, 13.506], [3.407, 8.127, 14.42], [8.889, 6.77, 14.381], [0.492, 7.227, 10.251], [2.879, 5.809, 11.92], [7.866, 5.01, 7.694], [4.957, 4.532, 6.767], [5.914, 10.472, 8.165], [8.198, 0.004, 9.475], [1.022, 4.642, 8.656], [4.654, 8.32, 7.703], [8.493, 2.117, 11.049], [6.432, 8.776, 10.279], [7.579, 8.41, 7.994], [7.849, 2.363, 8.433], [10.071, 5.746, 14.196], [9.134, 9.117, 5.922], [0.825, 6.086, 15.228], [1.551, 3.405, 7.745], [7.084, 4.44, 10.004], [1.189, 8.236, 9.147], [3.477, 2.249, 12.61], [10.334, 5.951, 10.981], [7.337, 8.66, 12.842], [7.139, 3.821, 8.513], [4.808, 8.553, 12.286], [9.204, 5.132, 5.551], [3.542, 5.31, 10.568], [6.347, 9.361, 5.888], [3.873, 10.435, 6.291], [2.432, 4.932, 9.445], [3.981, 9.312, 13.454], [7.524, 7.031, 5.807], [6.37, 6.492, 11.75], [10.34, 1.428, 9.301], [2.306, 0.413, 6.433], [2.31, 1.364, 10.464], [7.704, 5.474, 6.145], [7.001, 9.549, 8.989], [0.225, 5.644, 5.938], [2.143, 3.384, 6.203], [7.676, 8.526, 6.369], [5.615, 3.677, 7.984], [6.231, 4.824, 5.739], [2.024, 1.841, 5.699], [4.584, 6.409, 9.884], [0.194, 5.671, 12.626], [0.423, 7.21, 5.482], [0.58, 5.734, 7.532], [1.295, 9.807, 5.767], [1.266, 4.502, 5.374], [0.193, 8.676, 6.207], [6.264, 8.138, 11.756], [7.437, 5.39, 11.253], [8.735, 1.514, 9.568], [8.759, 6.264, 11.0], [7.608, 2.66, 12.285], [7.71, 4.303, 12.439], [2.411, 1.152, 12.064], [9.191, 6.911, 21.792], [1.459, 4.982, 17.581], [7.441, 9.664, 23.565], [5.694, 8.375, 23.185], [3.803, 0.329, 19.991], [2.196, 4.391, 21.602], [0.962, 1.483, 12.656], [3.945, 1.981, 23.624], [2.136, 10.248, 18.038], [5.0, 7.999, 17.084], [6.855, 4.307, 15.716], [9.198, 3.132, 23.19], [0.443, 0.547, 22.091], [5.699, 4.383, 21.605], [0.447, 1.981, 23.619], [6.121, 6.803, 14.825], [0.379, 5.66, 19.976], [1.487, 2.055, 17.375], [9.192, 8.376, 23.184], [9.176, 9.545, 19.48], [3.938, 9.665, 23.56], [7.442, 7.223, 23.612], [0.62, 0.264, 20.023], [0.244, 8.3, 19.153], [3.896, 5.656, 19.945], [7.487, 5.287, 19.862], [7.443, 5.792, 22.085], [8.257, 2.943, 15.495], [7.413, 0.366, 19.98], [4.2, 8.269, 19.667], [5.671, 9.608, 19.535], [9.312, 3.53, 17.471], [2.177, 9.007, 19.543], [3.94, 7.225, 23.611], [3.943, 4.42, 23.557], [2.122, 4.639, 19.472], [0.633, 3.605, 16.401], [0.439, 9.666, 23.556], [3.942, 5.794, 22.085], [6.226, 10.244, 15.982], [9.28, 6.186, 17.86], [7.447, 1.979, 23.626], [3.944, 0.547, 22.098], [0.445, 4.422, 23.553], [5.626, 4.203, 19.447], [5.697, 9.634, 21.607], [2.194, 6.913, 21.787], [5.698, 3.129, 23.192], [2.196, 1.661, 21.803], [6.854, 2.824, 18.824], [5.693, 6.907, 21.795], [4.02, 5.655, 15.528], [2.191, 9.637, 21.602], [9.195, 4.386, 21.602], [2.196, 3.133, 23.188], [5.696, 1.658, 21.81], [0.607, 0.155, 16.664], [7.318, 1.374, 16.365], [9.194, 1.662, 21.806], [7.445, 0.544, 22.098], [0.826, 3.105, 19.659], [2.432, 7.276, 18.244], [4.982, 10.153, 14.481], [2.192, 8.377, 23.181], [1.71, 0.3, 15.128], [2.155, 1.597, 19.212], [0.442, 5.796, 22.08], [7.448, 4.42, 23.56], [9.187, 9.636, 21.605], [9.305, 4.574, 19.249], [0.572, 7.03, 17.349], [0.444, 7.226, 23.607], [9.091, 0.365, 18.024], [5.864, 0.204, 17.9], [6.05, 2.288, 12.023], [2.953, 10.225, 12.615], [4.499, 7.347, 15.518], [7.217, 6.916, 17.385], [7.447, 1.255, 18.261], [7.537, 7.796, 14.306], [7.394, 8.452, 19.012], [1.757, 3.313, 14.745], [7.483, 8.759, 15.82], [5.504, 5.697, 18.091], [1.042, 1.708, 14.342], [10.162, 1.792, 15.535], [2.578, 5.221, 13.908], [0.147, 8.706, 16.495], [5.582, 5.052, 14.845], [4.199, 6.922, 18.492], [9.686, 4.274, 14.792], [3.604, 3.148, 19.248]]}, "structure_after_r2SCAN": {"cell_angstrom": [10.5, 10.5, 29.0], "elements": "O O Si O Si O O O O O Si Si O O O O O O O Si O O Si O O O O O Si O O O O Si O Si O Si O O Si O O O Si O O O Si O Si Si Si Si Si O O O O O O O O O Si Si Si Si O Si O Si O O O Hf O O O O O O O Hf Hf O O O O O Hf Hf O O O O O O Hf Hf O O Hf O Hf O O Hf Hf O Hf Hf O O Hf O Hf O O Hf O O O O O O Hf O Hf O O Hf O O O Hf O Hf Hf O O Hf Hf O O O O O Al Eu Al Al O O O O Al O Eu O Al Al O O", "tags": "11101100100001111100010011001010101110101001101101000000001100000111111121221212111222211121221111211111122112211222122221212222112211121122211211111111111111111111", "positions_angstrom": [[4.369, 3.995, 10.916], [10.491, 4.658, 9.944], [1.279, 0.683, 9.413], [2.556, 7.418, 8.843], [4.67, 3.175, 12.259], [7.976, 2.147, 13.697], [2.048, 0.667, 8.016], [3.734, 3.728, 6.083], [1.209, 9.646, 9.932], [0.396, 8.59, 7.799], [4.088, 7.032, 8.493], [5.14, 9.681, 6.964], [4.251, 5.845, 7.405], [4.768, 4.216, 13.52], [3.242, 8.016, 14.283], [8.736, 6.796, 14.37], [0.467, 7.238, 10.238], [2.805, 5.887, 11.856], [7.866, 5.01, 7.694], [4.957, 4.532, 6.767], [5.914, 10.472, 8.165], [8.182, -0.0, 9.511], [1.022, 4.642, 8.656], [4.654, 8.32, 7.703], [8.465, 2.14, 11.035], [6.348, 8.755, 10.216], [7.579, 8.41, 7.994], [7.849, 2.363, 8.433], [9.95, 5.804, 14.17], [9.134, 9.117, 5.922], [0.697, 6.218, 15.179], [1.551, 3.405, 7.745], [7.041, 4.436, 10.0], [1.189, 8.236, 9.147], [3.457, 2.192, 12.634], [10.281, 5.972, 10.948], [7.229, 8.732, 12.737], [7.139, 3.821, 8.513], [4.685, 8.503, 12.192], [9.204, 5.132, 5.551], [3.512, 5.323, 10.552], [6.347, 9.361, 5.888], [3.873, 10.435, 6.291], [2.431, 4.934, 9.42], [3.823, 9.236, 13.343], [7.524, 7.031, 5.807], [6.326, 6.496, 11.736], [10.327, 1.423, 9.299], [2.306, 0.413, 6.433], [2.308, 1.388, 10.433], [7.704, 5.474, 6.145], [7.001, 9.549, 8.989], [0.225, 5.644, 5.938], [2.143, 3.384, 6.203], [7.676, 8.526, 6.369], [5.615, 3.677, 7.984], [6.231, 4.824, 5.739], [2.024, 1.841, 5.699], [4.583, 6.396, 9.88], [0.084, 5.721, 12.61], [0.423, 7.21, 5.482], [0.58, 5.734, 7.532], [1.295, 9.807, 5.767], [1.266, 4.502, 5.374], [0.193, 8.676, 6.207], [6.164, 8.135, 11.683], [7.398, 5.41, 11.222], [8.724, 1.511, 9.567], [8.707, 6.29, 10.924], [7.57, 2.694, 12.255], [7.686, 4.335, 12.414], [2.355, 1.161, 12.029], [9.153, 6.916, 21.607], [1.415, 5.016, 17.445], [7.403, 9.669, 23.381], [5.656, 8.38, 23.001], [3.712, 0.324, 19.828], [2.158, 4.396, 21.418], [0.894, 1.545, 12.563], [3.907, 1.986, 23.44], [2.086, 10.268, 17.864], [4.97, 8.124, 16.945], [6.838, 4.422, 15.694], [9.16, 3.137, 23.005], [0.405, 0.552, 21.907], [5.661, 4.388, 21.421], [0.409, 1.986, 23.434], [6.032, 6.867, 14.714], [0.369, 5.672, 19.822], [1.416, 2.052, 17.237], [9.154, 8.381, 23.0], [9.177, 9.574, 19.308], [3.9, 9.67, 23.375], [7.404, 7.228, 23.428], [0.57, 0.306, 19.846], [0.248, 8.322, 19.07], [3.845, 5.678, 19.774], [7.446, 5.28, 19.706], [7.405, 5.797, 21.901], [8.174, 2.966, 15.464], [7.395, 0.367, 19.823], [4.178, 8.275, 19.521], [5.715, 9.518, 19.376], [9.227, 3.506, 17.408], [2.186, 9.045, 19.373], [3.902, 7.23, 23.427], [3.905, 4.426, 23.373], [2.096, 4.64, 19.308], [0.545, 3.621, 16.343], [0.401, 9.672, 23.372], [3.904, 5.799, 21.901], [6.069, 10.228, 15.91], [9.292, 6.162, 17.746], [7.409, 1.984, 23.442], [3.906, 0.552, 21.913], [0.407, 4.427, 23.369], [5.573, 4.235, 19.281], [5.659, 9.639, 21.423], [2.156, 6.919, 21.603], [5.66, 3.134, 23.008], [2.158, 1.666, 21.619], [6.731, 2.819, 18.673], [5.655, 6.913, 21.611], [3.993, 5.716, 15.54], [2.153, 9.642, 21.417], [9.157, 4.391, 21.418], [2.158, 3.138, 23.003], [5.658, 1.663, 21.626], [0.509, 0.183, 16.546], [7.163, 1.39, 16.239], [9.156, 1.667, 21.621], [7.407, 0.549, 21.914], [0.807, 3.118, 19.493], [2.424, 7.347, 18.036], [4.826, 10.011, 14.423], [2.154, 8.382, 22.997], [1.558, 0.331, 14.986], [2.125, 1.603, 19.05], [0.404, 5.801, 21.896], [7.41, 4.425, 23.376], [9.149, 9.642, 21.421], [9.274, 4.594, 19.13], [0.538, 7.073, 17.26], [0.406, 7.231, 23.423], [9.025, 0.402, 17.865], [5.796, 0.206, 17.825], [6.01, 2.313, 12.018], [2.817, 10.188, 12.537], [4.43, 7.418, 15.416], [7.25, 6.852, 17.131], [7.358, 1.259, 18.124], [7.441, 7.881, 14.192], [7.412, 8.45, 18.861], [1.628, 3.373, 14.672], [7.4, 8.848, 15.69], [5.47, 5.757, 17.952], [0.915, 1.776, 14.245], [10.055, 1.844, 15.455], [2.488, 5.368, 13.883], [0.001, 8.747, 16.457], [5.526, 5.103, 14.814], [4.165, 6.955, 18.324], [9.588, 4.342, 14.797], [3.563, 3.169, 19.061]]}, "run_times": ["melt and quench of 2 cells with the learned potential PET-MAD, 64 runs (164 atoms): 3,118 to 6,490 s each on 4 vCPUs (AMD EPYC).", "r²SCAN relaxation in VASP, 128 runs (164 atoms): 824 to 10,440 s each on 16 vCPUs (AMD EPYC, Intel Xeon).", "HSE06 single point in VASP, 4 runs (164 atoms): 1,146 to 2,116 s each on 16 vCPUs (AMD EPYC)."]}